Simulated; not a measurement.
{"formula": "CoV3(PO4)6", "space_group": "P1", "property": "effective masses", "method": {"name": "r²SCAN+U without spin–orbit coupling or phonons, as the bare bands' conductivity masses, averaged over each edge's carriers at 300 K", "program": "The DFT code and BoltzTraP2 26.3.1"}, "notes": ["A carrier's mass is the harmonic mean over directions.", "The distance to the next band is the least at one k-point, among the states within 0.1 eV of the edge.", "A density-of-states mass is that of one band with both spins which would hold as many carriers.", "The moments are held in their order, which a real crystal may have lost at 300 K. Another order, even of nearly the same energy, can halve or double a heavy mass.", "These masses can depend strongly on the U, and with the same U two codes differed by a quarter in one of our tests. Real carriers in such a crystal may hop as small polarons, which are left out.", "Coordinates of k are in the reciprocal axes of the conventional cell.", "The remaining notes are on the crystal's structure and ground state.", "In our tests on oxides, the gap in r²SCAN with a U missed measured ones by 0.5 eV on average, and was about as often too wide as too narrow.", "r²SCAN+U can choose the wrong magnetic order, or give one to a crystal that really has none.", "With a U, an order of the d orbitals can distort a crystal far more than it really does."], "caution": "Some of these results are doubtful; see the notes after them.", "values": {"electron_mass_mₑ": 10, "electron_masses_by_direction_mₑ": {"at 16° from the normal to the bc plane": 9.6, "at 21° from [011]": 10, "at 16° from [11−1]": 11}, "electron_density_of_states_mass_mₑ": 12, "effective_density_of_conduction_states_at_300_K_per_cm3": 1.1e+21, "conduction_bottom_at": "zone-boundary point k = (0, 0, 0.5)", "distance_to_the_next_conduction_band_of_its_spin_eV": 0.0, "distance_to_the_conduction_bottom_of_the_other_spin_eV": 0.01, "hole_mass_mₑ": 9.9, "hole_masses_by_direction_mₑ": {"at 3° from the normal to the ab plane": 4.6, "at 29° from a": 22, "at 3° from b": 24}, "hole_density_of_states_mass_mₑ": 9.1, "effective_density_of_valence_states_at_300_K_per_cm3": 6.9e+20, "valence_top_at": "near k = (0.1, −0.24, 0.25)", "distance_to_the_next_valence_band_of_its_spin_eV": 0.0, "distance_to_the_valence_top_of_the_other_spin_eV": 0.05}, "structure": {"cell": {"a": 8.278, "b": 8.296, "c": 8.602, "alpha": 90.29, "beta": 118.54, "gamma": 119.84}, "sites": [["Co", "1a", 0, 0, 0], ["V", "1a", 0.4327, 0.7184, 0.1492], ["V", "1a", 0.4426, 0.2241, 0.6615], ["V", "1a", 0.9951, 0.4992, 0.4933], ["P", "1a", 0.2097, 0.827, 0.3224], ["P", "1a", 0.2241, 0.8933, 0.8285], ["P", "1a", 0.4943, 0.6087, 0.8259], ["P", "1a", 0.499, 0.3895, 0.323], ["P", "1a", 0.9363, 0.1126, 0.322], ["P", "1a", 0.9376, 0.3344, 0.8248], ["O", "1a", 0.0292, 0.831, 0.1606], ["O", "1a", 0.0497, 0.8794, 0.8534], ["O", "1a", 0.0969, 0.6293, 0.3565], ["O", "1a", 0.1092, 0.7381, 0.6478], ["O", "1a", 0.1216, 0.5282, 0.9887], ["O", "1a", 0.1448, 0.1576, 0.5031], ["O", "1a", 0.2673, 0.5339, 0.6476], ["O", "1a", 0.3291, 0.2031, 0.1633], ["O", "1a", 0.3506, 0.995, 0.5032], ["O", "1a", 0.3589, 0.0931, 0.8062], ["O", "1a", 0.3783, 0.8299, 0.2862], ["O", "1a", 0.3981, 0.8766, 0.9935], ["O", "1a", 0.4591, 0.5548, 0.2874], ["O", "1a", 0.472, 0.6033, 0.9941], ["O", "1a", 0.5162, 0.3654, 0.5058], ["O", "1a", 0.5362, 0.4494, 0.8069], ["O", "1a", 0.671, 0.8043, 0.8425], ["O", "1a", 0.7176, 0.2739, 0.8073], ["O", "1a", 0.7286, 0.4719, 0.3519], ["O", "1a", 0.736, 0.9111, 0.2895], ["O", "1a", 0.8859, 0.2634, 0.3477], ["O", "1a", 0.9045, 0.3747, 0.6417], ["O", "1a", 0.9592, 0.1223, 0.1583], ["O", "1a", 0.9756, 0.1761, 0.8466]], "relaxed_in": "r²SCAN+U (U = 2.3 eV on Co and 1 eV on V)", "starting_structure": "a calculated one from the Materials Project"}, "ground_state": {"method": "r²SCAN+U", "program": "dft", "energy_above_hull_meV_per_atom": 38, "magnetic_order": "ferromagnetic", "kind_of_order_is_decided_in_this_method": false}, "notes_on_the_results": {"notes": ["The remaining notes are on the crystal's structure and ground state.", "The crystal's relaxation began in space group R3 with 34 atoms in the primitive cell, and didn't keep that symmetry.", "The magnetic order is undecided, since the lowest states are too close to rank with confidence. The spins lie 8.3 Å or more apart and hardly couple, so they would be paramagnetic at all but the lowest temperatures."], "on_the_method": {"known_error": "We have no test on magnets or on bands as narrow as its electrons' and holes', whose masses depend strongly on the functional and the U, and whose real carriers often hop as small polarons."}}, "run_times": {"this_property": ["r²SCAN+U single point with band energies, 6 runs (34 atoms, 5×5×5 k-mesh, spin-polarised): from 79 s (bands at 63 k-points) to 7.4 min (bands at 298 k-points) on 16 vCPUs, summing to 21 min.", "BoltzTraP2, band interpolation and Boltzmann transport (34 atoms, 27 bands, 590 irreducible k-points): 12 s on 4 vCPUs (AMD EPYC).", "Together these used 5.7 vCPU-hours."]}}